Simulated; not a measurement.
{"material": "amorphous Ge₄₄Se₃₂Te₂₄", "family": "selector and phase-change alloys", "design": {"base": "Ge", "second": "Te", "second_percent": 24, "third": "Se", "third_percent": 32, "fourth": null, "fourth_percent": 0}, "nominal_atomic_percent": {"Ge": 44.0, "Se": 32.0, "Te": 24.0}, "method": "One cell of this glass, which learned potentials quenched from the melt and DFT then relaxed. One cell's values scatter about the glass's. The melts were cooled under a load, which was chosen to bring six trial glasses near their measured densities. So fast a quench leaves more disorder than a real glass has, and the composition may really crystallise or unmix. VASP then calculated the cells in r²SCAN+rVV10 at one k-point, without spin. A cell counts as relaxed if no force is over 0.15 eV/Å. A learned potential proposes how the ions follow a strain or a field, and directions in which it slides are pinned. That can leave one cell's modulus a fifth too high. The moduli are Voigt's averages, an upper bound. Neighbours are counted within 0.4 Å of the sum of their covalent radii but not across four-membered rings, and their means are over the atoms. The mean bond length averages each kind of bond's median. The formation energy is from the elements' crystals and molecules, whose runs had their own cutoff and k-meshes, with no correction. The electrons' responses are plain r²SCAN's. The spectrum is of independent electrons on a finer mesh, with the empty bands raised by HSE06's shift. Tauc's line is fitted where α is 100,000 to 400,000 per cm. The index is at 1550 nm, from that spectrum alone. The index leaves out the defects' absorption, below the Tauc gap or under 0.25 eV in r²SCAN. A nearly gapless cell's index can be a fifth from the others'.", "check_against_measurements": {"summary": "Against measurements on chalcogenide films and glasses, this method's mean error, and its root-mean-square error in a change, were: density 3% low and 4% (32 cases, and 1 with no value); Young's modulus 14% low and 20% (32 cases); index 7% high and 11% (18 cases); dielectric constant κ 4% high and 24% (8 cases, and 2 with no value); Tauc gap 22% low and 29% (27 cases). Over amorphous materials of all sorts, they were 1% high and 2% for 50 bond lengths, and 1% high and 13% for 53 coordination numbers. Between like materials the Tauc gap did no better than predicting no change. There were too few cases to judge dielectric constant κ. No formation energy or thermal conductivity was compared.", "properties": {"density": {"bar": "met", "least_change_taken_as_resolved": "10%"}, "Young's modulus": {"bar": "missed, with an error in a change of 20%, against a bar of 13% and 44% for predicting no change", "least_change_taken_as_resolved": "22%"}, "refractive index": {"bar": "missed, with an error in a change of 11%, against a bar of 3.5% and 22% for predicting no change", "least_change_taken_as_resolved": "13%"}, "mean bond length": {"bar": "missed, with an error in a change of 2.7% among films, against a bar of 2% and 22% for predicting no change", "least_change_taken_as_resolved": "4%"}, "mean coordination number": {"bar": "missed, with an error in a change of 13% (15% among films), against a bar of 10% and 69% for predicting no change", "least_change_taken_as_resolved": "17%"}}, "failed": {"Tauc gap, between like materials": "an error in a change of 29%, against a bar of 9% and 24% for predicting no change"}}, "atoms_in_the_cell": {"Ge": 44, "Se": 32, "Te": 24}, "density_g_per_cm3": 5.006, "youngs_modulus_gpa": 26.077, "mean_coordination": 2.9, "mean_bond_length_angstrom": 2.57, "formation_energy_ev_per_atom": -0.063, "bulk_modulus_gpa": 20.173, "shear_modulus_gpa": 10.15, "failures": [], "structure_from_the_learned_potential": {"cubic_cell_side_angstrom": 14.25, "positions_angstrom": {"Ge": [[5.367, 9.896, 0.857], [13.923, 9.905, 3.199], [10.991, 12.846, 9.45], [3.854, 13.958, 7.686], [9.48, 1.18, 6.353], [8.73, 10.567, 12.112], [2.37, 6.62, 5.241], [6.881, 8.748, 9.652], [7.949, 8.237, 0.326], [1.785, 3.737, 14.244], [0.372, 4.639, 10.193], [13.822, 11.415, 10.932], [5.872, 0.98, 4.968], [8.217, 13.227, 10.507], [10.542, 1.401, 13.898], [11.216, 9.281, 5.283], [10.865, 11.561, 3.164], [3.954, 10.089, 6.518], [13.167, 7.986, 8.822], [2.09, 11.067, 0.346], [11.978, 4.247, 1.806], [14.124, 3.748, 12.568], [3.195, 12.861, 3.963], [12.398, 7.983, 12.023], [5.062, 4.756, 5.701], [12.475, 5.066, 13.826], [12.267, 2.232, 8.028], [5.041, 7.042, 6.871], [13.518, 13.017, 1.052], [7.082, 2.412, 9.935], [9.131, 12.177, 1.37], [4.658, 12.819, 12.374], [10.675, 9.157, 9.666], [5.403, 4.211, 2.074], [13.177, 6.678, 5.395], [0.343, 13.402, 7.504], [3.873, 4.371, 11.011], [12.298, 0.561, 10.622], [8.874, 3.136, 3.232], [4.656, 1.499, 9.357], [8.131, 8.663, 6.271], [14.03, 4.109, 3.098], [8.946, 5.895, 0.436], [12.316, 4.25, 6.518]], "Se": [[6.115, 2.901, 6.673], [13.134, 12.395, 3.494], [3.145, 3.351, 8.983], [13.494, 7.156, 14.087], [10.1, 11.356, 5.435], [10.33, 7.445, 6.392], [9.706, 9.901, 0.074], [7.268, 6.885, 7.838], [2.282, 12.602, 8.881], [11.062, 2.071, 2.108], [6.124, 8.793, 13.1], [14.193, 1.197, 9.17], [13.523, 9.243, 5.77], [0.191, 8.987, 10.808], [2.958, 11.0, 12.405], [8.903, 8.184, 11.201], [11.408, 9.146, 2.868], [13.73, 2.863, 5.053], [13.085, 11.637, 8.524], [10.902, 13.178, 14.203], [6.467, 5.419, 3.847], [10.312, 5.286, 12.823], [11.611, 0.254, 6.78], [10.891, 2.407, 9.985], [2.951, 4.264, 4.863], [12.527, 6.06, 10.331], [13.993, 10.663, 0.213], [5.182, 8.651, 5.073], [1.173, 2.527, 1.971], [6.882, 8.795, 2.364], [11.207, 11.057, 11.271], [3.169, 9.362, 1.615]], "Te": [[2.188, 6.26, 11.443], [5.091, 1.681, 2.421], [7.451, 3.762, 0.483], [2.929, 0.429, 11.248], [7.351, 0.91, 12.156], [10.208, 5.879, 2.754], [8.658, 10.458, 8.337], [5.688, 12.194, 3.686], [13.299, 1.244, 13.043], [5.754, 12.479, 0.761], [5.628, 12.113, 6.855], [8.599, 0.354, 4.076], [9.639, 3.755, 6.099], [3.527, 8.476, 8.516], [0.634, 6.613, 3.138], [5.833, 11.888, 10.211], [6.304, 4.997, 10.972], [2.84, 0.756, 5.467], [0.698, 6.092, 7.349], [1.857, 11.058, 5.258], [7.722, 0.148, 8.0], [3.816, 2.471, 13.036], [2.176, 13.423, 1.581], [3.597, 5.566, 0.663]]}}, "structure_relaxed_by_dft": {"cubic_cell_side_angstrom": 14.284, "positions_angstrom": {"Ge": [[5.5, 9.852, 0.974], [14.229, 9.784, 3.366], [11.346, 12.759, 9.351], [4.17, 14.138, 7.652], [9.586, 1.12, 6.45], [9.208, 11.55, 12.355], [1.938, 6.778, 5.079], [7.162, 9.124, 9.782], [7.978, 8.269, 0.142], [1.505, 3.672, 14.089], [0.412, 4.528, 10.305], [14.117, 11.364, 11.045], [6.155, 0.728, 4.914], [8.312, 13.684, 10.775], [10.042, 1.404, 13.183], [11.35, 9.313, 5.059], [11.306, 11.809, 3.022], [4.025, 10.064, 6.613], [13.348, 7.904, 8.774], [2.236, 11.122, 0.378], [11.531, 3.855, 1.474], [13.885, 3.463, 12.478], [3.235, 12.851, 4.08], [12.366, 7.804, 11.918], [5.012, 4.868, 6.032], [12.148, 4.783, 13.611], [12.454, 2.072, 8.051], [5.15, 7.079, 7.204], [13.876, 13.164, 1.554], [7.392, 2.899, 10.097], [8.988, 11.87, 1.55], [4.503, 13.17, 12.58], [10.759, 9.05, 9.886], [4.571, 4.542, 2.653], [12.886, 6.181, 6.186], [0.639, 13.443, 7.464], [3.956, 4.328, 11.09], [12.641, 0.397, 10.631], [7.903, 3.397, 2.758], [5.208, 2.011, 8.852], [8.072, 9.115, 6.288], [13.561, 3.599, 2.892], [8.817, 5.937, 0.223], [12.397, 3.682, 6.202]], "Se": [[6.236, 2.982, 6.783], [13.717, 12.245, 3.904], [3.27, 3.55, 8.949], [13.258, 6.837, 13.999], [10.315, 11.432, 5.245], [9.991, 7.594, 5.86], [9.711, 9.947, 0.028], [7.429, 7.199, 7.875], [2.605, 12.788, 8.918], [10.124, 1.945, 1.364], [5.998, 8.774, 13.192], [0.185, 1.26, 9.109], [13.602, 9.121, 5.781], [0.212, 8.875, 10.907], [3.183, 10.995, 12.524], [8.922, 8.159, 11.221], [11.721, 9.313, 2.681], [13.223, 2.035, 4.606], [13.473, 11.618, 8.576], [10.158, 13.218, 14.002], [6.377, 5.466, 4.125], [10.007, 5.084, 12.596], [11.698, 0.078, 6.898], [11.187, 2.297, 10.063], [2.945, 4.405, 4.908], [12.603, 5.896, 10.186], [14.168, 10.955, 0.297], [4.934, 8.383, 5.17], [1.247, 2.609, 1.942], [7.07, 8.701, 2.348], [11.512, 11.034, 11.355], [3.304, 9.55, 1.869]], "Te": [[2.24, 6.263, 11.638], [5.476, 1.892, 2.543], [6.768, 4.398, 0.5], [2.855, 0.466, 11.036], [7.268, 1.367, 12.386], [10.102, 5.796, 2.492], [9.059, 10.66, 8.423], [5.845, 12.274, 3.957], [13.511, 0.944, 13.068], [6.242, 12.37, 0.793], [5.835, 12.037, 6.958], [8.786, 0.227, 4.173], [9.779, 3.71, 6.291], [3.604, 8.603, 8.721], [13.9, 6.115, 3.608], [6.101, 12.137, 10.628], [6.301, 5.309, 10.968], [2.927, 0.784, 5.448], [0.947, 5.969, 7.515], [1.884, 11.074, 5.489], [7.834, 0.237, 8.191], [3.644, 2.415, 13.019], [2.464, 13.509, 1.574], [2.795, 5.929, 0.095]]}}, "run_times": ["melt and quench on a learned NEP in LAMMPS, and an anneal on PET-MAD-S 1.6, 6 runs (100 atoms): 1,082 to 1,120 s each on 4 vCPUs (AMD EPYC).", "r²SCAN+rVV10 relaxation in VASP, 6 runs (100 atoms): 569 to 3,362 s each on 16 vCPUs (AMD EPYC, Intel Xeon).", "r²SCAN response to a field in VASP, 3 runs (100 atoms): 2,907 to 3,336 s each on 16 vCPUs (AMD EPYC).", "r²SCAN+rVV10 force constants in VASP, 3 runs (100 atoms): 635 to 960 s each on 16 vCPUs (AMD EPYC).", "r²SCAN+rVV10 elastic constants in VASP, 6 runs (100 atoms): 780 to 1,973 s each on 16 vCPUs (AMD EPYC, Intel Xeon).", "HSE06 levels in VASP, 4 runs (100 atoms): 183 to 354 s each on 16 vCPUs (AMD EPYC, Intel Xeon).", "r²SCAN optical spectrum in VASP, 4 runs (100 atoms): 485 to 912 s each on 16 vCPUs (AMD EPYC).", "r²SCAN response to a field in VASP, with no result: 156 s on 16 vCPUs (AMD EPYC)."]}